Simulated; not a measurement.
{"formula": "(NH3OH)C3H2O2N9", "space_group": "P1", "property": "spin–orbit splittings at the band edges", "method": {"name": "r²SCAN with spin–orbit coupling", "program": "dft", "known_error": "In our tests on 11 semiconductors with no atom heavier than tellurium, r²SCAN's split-off energies were typically 5% under the measured ones (in Carrier and Wei, arXiv:cond-mat/0403409), while its gaps are usually too narrow, and its spin splittings have had only one test against measurement (Sakano et al., arXiv:1205.3005)."}, "notes": ["The bands, and so the gap, were made self-consistent with spin–orbit coupling, with no atom moved.", "Coordinates of k are in the reciprocal axes of the conventional cell."], "caution": "The crystal's structure or ground state is in some doubt; see the notes after the results.", "structure": {"cell": {"a": 3.946, "b": 6.889, "c": 7.733, "alpha": 78.14, "beta": 78.09, "gamma": 80.63}, "sites": [["C", "1a", 0, 0, 0], ["C", "1a", 0.125, 0.4405, 0.6806], ["C", "1a", 0.7435, 0.3743, 0.9254], ["H", "1a", 0.3002, 0.7335, 0.9759], ["H", "1a", 0.5504, 0.0633, 0.5801], ["H", "1a", 0.6631, 0.9814, 0.3828], ["H", "1a", 0.8398, 0.8516, 0.5638], ["H", "1a", 0.9357, 0.2449, 0.4027], ["H", "1a", 0.9607, 0.7292, 0.1631], ["O", "1a", 0.0339, 0.1053, 0.4488], ["O", "1a", 0.3823, 0.7138, 0.4137], ["O", "1a", 0.8034, 0.4882, 0.3273], ["N", "1a", 0.0254, 0.2915, 0.8174], ["N", "1a", 0.0969, 0.8078, 0.052], ["N", "1a", 0.1686, 0.0986, 0.8484], ["N", "1a", 0.4095, 0.3938, 0.5588], ["N", "1a", 0.5246, 0.5387, 0.4323], ["N", "1a", 0.5912, 0.2672, 0.0787], ["N", "1a", 0.6672, 0.5664, 0.8575], ["N", "1a", 0.7181, 0.0835, 0.1182], ["N", "1a", 0.7508, 0.9935, 0.4971], ["N", "1a", 0.9019, 0.608, 0.7065]], "relaxed_in": "r²SCAN+rVV10", "starting_structure": "a measured one from the Crystallography Open Database"}, "values": {"r²SCAN_gap_without_the_coupling_eV": 1.34, "r²SCAN_gap_with_the_coupling_eV": 1.34, "valence_top_at": "zone-boundary point k = (0.5, 0.5, 0.5)", "conduction_bottom_at": "zone-boundary point k = (0, 0.5, 0.5)", "valence_spin_splitting_meV": 0, "valence_spin_splitting_coefficient_α_eV_Å": "under 0.05", "conduction_spin_splitting_meV": 0, "conduction_spin_splitting_coefficient_α_eV_Å": "under 0.05"}, "ground_state": {"method": "r²SCAN+rVV10", "program": "dft", "energy_above_hull_meV_per_atom": 481, "magnetic_order": "none"}, "notes_on_the_results": {"notes": ["Without the coupling, neither edge is a threefold level that lies clear of the other bands, so no split-off energy is given.", "Spins at the valence edge: the band's two branches lie within 1 meV of each other. Near the zone-boundary point k = (0.5, 0.5, 0.5) they have no splitting that is linear in k, or one with a coefficient under 0.05 eV Å.", "Spins at the conduction edge: the band's two branches lie within 1 meV of each other. Near the zone-boundary point k = (0, 0.5, 0.5) they have no splitting that is linear in k, or one with a coefficient under 0.05 eV Å.", "The remaining notes are on the crystal's structure and ground state.", "In our tests on crystals of molecules, so narrow a gap in r²SCAN+rVV10 was typically 25 to 40% narrower than HSE06's, which may itself be too narrow."]}, "run_times": {"this_property": ["r²SCAN single point, 2 runs (22 atoms): 19 s (54 k-points) and 41 s (240 k-points) on 4 vCPUs (Intel Xeon 6975P-C).", "r²SCAN single point with band energies, 2 runs (22 atoms, 54 k-points): 17 s (bands at 15 k-points) and 24 s (bands at 179 k-points) on 4 vCPUs.", "r²SCAN+SOC single point with band energies (22 atoms, 54 k-points, with a search for the band edges over many further k-points): 36 s on 16 vCPUs (AMD EPYC).", "Together these used 16 vCPU-minutes."]}}